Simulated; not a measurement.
{"formula": "Ag7Au2", "space_group": "P-31m", "property": "relaxed structure and formation energy", "method": {"name": "r²SCAN", "program": "dft", "known_error": "On alloys and other crystals with few anions or none in our tests, it missed measured formation enthalpies by 0.05 eV per atom and volumes by 1.5% on average. Its competing phases and elements may have used any of our builds. Put on one zero, their energies agreed within 0.13 meV per atom in nine of ten, but about one magnetic run in fifty ended in another state."}, "notes": ["A learned potential took the relaxation's first steps, and DFT finished it. No distortion of lower symmetry was looked for, except any that an order of spins or orbitals brings, so the crystal may be unstable against one.", "The values with spin–orbit coupling rest on a further run, with no atom moved. All the others leave it out.", "The hull is built from a list of measured and predicted phases of these elements, in the same method. Most of those were relaxed by a learned potential and then loosely by DFT, which in a few left the potential's cell as it was.", "In our tests the cohesive energies of 22 transition metals missed by 0.4 eV per atom on average, and a compound carries its elements' errors in proportion.", "The states at the Fermi level are averaged over about 0.1 eV.", "A label such as Ag1 counts that element's sites, in the structure's order.", "The formation energy is relative to fcc Ag and fcc Au.", "Our list of phases has no other structure of this formula, so none was compared."], "values": {"formation_energy_eV_per_atom": -0.039, "energy_above_hull_meV_per_atom": 14, "cohesive_energy_eV_per_atom": 3.03, "band_gap_eV": 0.0, "states_at_fermi_level_per_eV_per_atom": 0.26, "unenhanced_sommerfeld_coefficient_mJ_per_K2_per_mol_of_atoms": 0.61, "density_g_per_cm3": 12.24, "volume_Å3_per_atom": 17.32, "magnetic_order": "none", "formation_energy_with_spin_orbit_eV_per_atom": -0.038, "band_gap_with_spin_orbit_eV": 0.0, "states_at_fermi_level_with_spin_orbit_per_eV_per_atom": 0.26, "dimensions_of_bonding": 3, "is_polar": false, "nearest_neighbours_Å": {"Ag–Ag": 2.89, "Ag–Au": 2.9}, "neighbours": {"Ag1": "6 Au at 2.90 Å and 6 Ag at 2.92 Å [cuboctahedron]", "Ag2": "10 Ag (3 at 2.89, 6 at 2.90 and 1 at 2.92 Å) and 2 Au at 2.91 Å [cuboctahedron]", "Au": "9 Ag (3 at 2.90 and 6 at 2.91 Å) and 3 Au at 2.90 Å [cuboctahedron]"}, "lowest_mixture_of_other_formulas": [{"formula": "Ag3Au", "space_group": "Pm-3m", "share_of_atoms": 0.8, "formation_energy_eV_per_atom": -0.059, "structure_is_from": "the Materials Project"}, {"formula": "Ag8Au", "space_group": "I4/mmm", "share_of_atoms": 0.2, "formation_energy_eV_per_atom": -0.03, "structure_is_from": "Alexandria"}], "energy_above_that_mixture_meV_per_atom": 14}, "structure": {"cell": {"a": 5.027, "c": 7.122}, "sites": [["Ag", "1a", 0, 0, 0], ["Ag", "6k", 0.3336, 0, 0.3348], ["Au", "2c", "1/3", "2/3", 0]], "relaxed_in": "r²SCAN", "before_relaxation": {"source": "a calculated one from the Alexandria database", "space_group": "P-31m", "cell": {"a": 5.086, "c": 7.197}, "sites": [["Ag", "1a", 0, 0, 0], ["Ag", "6k", 0.3336, 0, 0.3345], ["Au", "2c", "1/3", "2/3", 0]]}}, "notes_on_the_results": {"notes": ["The relaxed crystal is itself among the listed phases, one from Alexandria.", "No lower state came from starting with parallel spins."]}, "run_times": {"relaxation_and_ground_state": ["The learned potential PET-MAD, first guess at the structure, which DFT may not use (9 atoms): 13 s on 4 vCPUs (Intel Xeon).", "r²SCAN single point, 5 runs (9 atoms): from 9 s (245 k-points, light settings) to 19 s (700 k-points) on 4 vCPUs (AMD EPYC), summing to 66 s.", "r²SCAN relaxation, 2 runs (9 atoms): 7 s (294 k-points, 5 steps) and 15 s (700 k-points, 4 steps) on 16 vCPUs (AMD EPYC).", "r²SCAN single point with band energies (9 atoms, 384 k-points, bands at 179 k-points): 9 s on 16 vCPUs (AMD EPYC).", "r²SCAN single point with density of states (9 atoms, 144 k-points, 1,152-point k-mesh for the density of states): 23 s on 4 vCPUs (AMD EPYC).", "r²SCAN+SOC single point with density of states (9 atoms, 144 k-points, 1,152-point k-mesh for the density of states): 23 s on 16 vCPUs (AMD EPYC).", "Together these used 21 vCPU-minutes."]}}